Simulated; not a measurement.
{"formula": "CdZnSe2", "space_group": "Cm", "property": "Seebeck coefficient against doping and temperature", "of": {"carriers": "electrons"}, "method": {"name": "Boltzmann equation at a constant relaxation time, on r²SCAN's bands with spin–orbit coupling and without rVV10", "program": "The DFT code and BoltzTraP2 26.3.1"}, "notes": ["BoltzTraP2 interpolated the bands from 244 k-points that symmetry leaves distinct, and misses further points near the edges by about 1 meV.", "Each mass is that of one parabolic band with as many electrons and the same conductivity or Seebeck coefficient.", "The values without an axis are for grains of all orientations side by side. In so low a symmetry the axes are the conductivity's principal ones, which are found anew at each doping and temperature.", "While one sign of carrier conducts, the coefficient depends on how the relaxation time changes with energy, and not on its length. The second set of values has scattering in proportion to the density of states, which in doped crystals missed measurements by more, nearly always falling short, and sometimes had the wrong sign.", "The highest power factor is sought among the dopings of 10¹⁷ to 10²¹ per cm³ that give the coefficient the carriers' own sign, and leave the Fermi level within 0.5 eV of the gap.", "Doping only moves the Fermi level in the static crystal's bands, which is crude at 10²¹ per cm³. Phonon drag and polarons are left out, and whether the crystal can be so doped or so heated isn't calculated.", "The remaining notes are on the crystal's structure and ground state.", "The gap in r²SCAN+rVV10 is typically 20 to 30% too narrow, by our tests."], "caution": "Some of these results are doubtful; see the notes after them.", "values": {"net_doping_per_cm3": [1e+18, 1e+19, 1e+20, 1e+21], "seebeck_coefficient_microvolt_per_K": {"300 K": [-218, -74, null, null], "600 K": [-308, -135, -42, null], "900 K": [-365, -182, -63, null]}, "seebeck_coefficient_with_scattering_by_density_of_states_microvolt_per_K": {"300 K": [-169, -41, null, null], "600 K": [-251, -85, -9, null], "900 K": [-303, -123, -16, null]}, "seebeck_coefficient_by_axis_microvolt_per_K": {"best conducting": {"300 K": [-219, -74, null, null], "600 K": [-308, -135, -42, null], "900 K": [-365, -182, -63, null]}, "second": {"300 K": [-218, -74, null, null], "600 K": [-308, -135, -42, null], "900 K": [-365, -182, -63, null]}, "third": {"300 K": [-219, -74, null, null], "600 K": [-308, -135, -42, null], "900 K": [-365, -182, -62, null]}}, "conductivity_over_relaxation_time_1e18_per_ohm_m_s": {"300 K": [0.23, 2.1, null, null], "600 K": [0.21, 2.0, 14, null], "900 K": [0.2, 1.9, 13, null]}, "conductivity_over_relaxation_time_by_axis_1e18_per_ohm_m_s": {"best conducting": {"300 K": [0.24, 2.1, null, null], "600 K": [0.22, 2.0, 14, null], "900 K": [0.2, 1.9, 14, null]}, "second": {"300 K": [0.24, 2.1, null, null], "600 K": [0.22, 2.0, 14, null], "900 K": [0.2, 1.9, 13, null]}, "third": {"300 K": [0.23, 2.0, null, null], "600 K": [0.21, 1.9, 13, null], "900 K": [0.19, 1.8, 13, null]}}, "undoped_seebeck_coefficient_microvolt_per_K": {"900 K": -520}, "undoped_seebeck_coefficient_with_scattering_by_density_of_states_microvolt_per_K": {"900 K": -701}, "undoped_seebeck_coefficient_by_axis_microvolt_per_K": {"best conducting": {"900 K": -475}, "second": {"900 K": -552}, "third": {"900 K": -536}}, "undoped_conductivity_over_relaxation_time_1e18_per_ohm_m_s": {"900 K": 0.002}, "undoped_conductivity_over_relaxation_time_by_axis_1e18_per_ohm_m_s": {"best conducting": {"900 K": 0.002}, "second": {"900 K": 0.002}, "third": {"900 K": 0.0019}}, "undoped_carriers_of_each_sign_per_cm3": {"900 K": 8600000000000000.0}, "fermi_level_above_the_conduction_band_bottom_eV": {"300 K": [0.01, 0.14, null, null], "600 K": [-0.05, 0.12, 0.5, null], "900 K": [-0.13, 0.08, 0.49, null]}, "conductivity_mass_in_electron_masses": {"300 K": [0.12, 0.14, null, null], "600 K": [0.13, 0.14, 0.21, null], "900 K": [0.14, 0.15, 0.21, null]}, "seebeck_mass_in_electron_masses": {"300 K": [0.11, 0.12, null, null], "600 K": [0.12, 0.12, 0.15, null], "900 K": [0.12, 0.13, 0.15, null]}, "highest_power_factor_over_relaxation_time_1e10_W_per_m_K2_s": {"300 K": 1.3, "600 K": 3.6, "900 K": 6.5}, "doping_at_that_power_factor_per_cm3": {"300 K": 3e+18, "600 K": 1e+19, "900 K": 2e+19}, "seebeck_coefficient_at_that_power_factor_microvolt_per_K": {"300 K": -136, "600 K": -135, "900 K": -134}, "gap_of_these_bands_eV": 1.26}, "structure": {"cell": {"a": 13.726, "b": 4.123, "c": 7.23, "beta": 99.62}, "sites": [["Cd", "2a", 0, 0, 0], ["Cd", "2a", 0.2438, 0, 0.7335], ["Zn", "2a", 0.4926, 0, 0.484], ["Zn", "2a", 0.7485, 0, 0.2447], ["Se", "2a", 0.1949, 0, 0.0709], ["Se", "2a", 0.4381, 0, 0.7878], ["Se", "2a", 0.6731, 0, 0.5285], ["Se", "2a", 0.9295, 0, 0.3179]], "relaxed_in": "r²SCAN+rVV10", "starting_structure": "a calculated one from the Alexandria database"}, "ground_state": {"method": "r²SCAN+rVV10", "program": "dft", "energy_above_hull_meV_per_atom": 10, "magnetic_order": "none"}, "notes_on_the_results": {"notes": ["The bands have a gap of 1.26 eV, against a gap of 1.36 eV without spin–orbit coupling.", "Within 0.3 eV of their bottom, the conduction bands have minima at Γ (one valley).", "The undoped values hang on the gap, and the coefficient above all on the assumption that electrons and holes have the same relaxation time. At 900 K they hold only for a perfect crystal, since a real one's defects can outnumber so few carriers. At 300 and 600 K the gap is too wide for the sums to give them.", "A null Seebeck coefficient at one doping is where the Fermi level would lie over 0.5 eV beyond the gap, which wasn't calculated.", "The remaining notes are on the crystal's structure and ground state.", "Another structure of this formula, one built by analogy in space group I-42d, lies 5 meV per atom below the crystal."], "on_the_method": {"known_error": "In our only tests with gaps over 1 eV in r²SCAN, on three oxides and TiCoSb, whose gaps reach 2.2 eV, it fell short of all 14 measured coefficients, typically by a third."}}, "run_times": {"this_property": ["r²SCAN single point, 2 runs (8 atoms): 9 s (48 k-points) and 24 s (200 k-points) on 4 vCPUs (AMD EPYC).", "r²SCAN single point with band energies, 2 runs (8 atoms, 48 k-points): 8 s (bands at 5 k-points) and 26 s (bands at 108 k-points) on 4 vCPUs (AMD EPYC).", "r²SCAN+SOC single point with band energies, 4 runs (8 atoms, 48 k-points): from 21 s (bands at 26 k-points) to 44 s (bands at 114 k-points) on 16 vCPUs (AMD EPYC), summing to 2.1 min.", "BoltzTraP2, band interpolation and Boltzmann transport (8 atoms, 14 bands, 244 irreducible k-points): 19 s on 4 vCPUs (Intel Xeon).", "BoltzTraP2, band interpolation and search for valleys (8 atoms, 14 bands, 244 irreducible k-points): 15 s on 4 vCPUs (Intel Xeon).", "Together these used 41 vCPU-minutes."]}}